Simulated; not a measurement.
{"title": "Br₂ splitting its Br–Br bond, from starts over InBr and P, on bare InP(110) (after 1 Br₂)", "sort": "a cation's further halogenation", "process": "chemical etching, by neutral molecules or atoms in a vacuum, with no ions, light or solvent", "equation": "*InBr + Br₂(g) → *InBr–Br + Br (on 1 P), where Br63 is shared with In50", "notation": "A star marks an atom that is bound to the rest of the solid, a dot a dangling bond, and (g) one molecule or atom in the gas. A cation is written with every halogen that touches it, shared ones included, and without its other anions, so that isn't its valence.", "surface": "bare InP(110). The surface had already been through *In + *P + Br₂(g) → *In–Br + *P–Br. Each earlier step gave the lowest such product that a search found, whatever its barrier.", "molecules": ["Br₂, bromine"], "series": [{"series": "A molecule parts over two of the surface's atoms (the etchant: Br₂; the proton's relay: none; the earlier steps: 1 × Br₂ on one cation; the atoms to which its halves are drawn: a cation and P)", "what_changes": "the surface and its site", "here": "bare InP(110); In and P"}, {"series": "A molecule parts over two of the surface's atoms (the etchant: Br₂; the proton's relay: none; the surface: bare InP(110); the atoms to which its halves are drawn: In and P; the earlier steps' gas: Br₂)", "what_changes": "the number of earlier steps on that atom", "here": "1"}, {"series": "A molecule parts over two of the surface's atoms (the etchant: X₂; the proton's relay: none; the surface: bare InP(110); the earlier steps: 1 × X₂ on one In; the atoms to which its halves are drawn: In and P)", "what_changes": "the halogen X", "here": "Br"}], "method": {"slab": "The slab was cut from the bulk crystal, with 5 atomic layers and a bare, relaxed back. The lowest 2 are held. For this record DFT relaxed all but the 24 held atoms of the slab's 62 (In₃₀P₃₀Br₂), in a periodic cell of 12.49 by 11.77 Å at 90° (1.47 nm²) that is 25 Å high.", "dft": "Plane-wave PAW DFT, with a cutoff of 510 eV (around which the plane waves fade out), a 2×2 mesh of k-points shifted from Γ by 0.5 and 0.5 of a step, Gaussian smearing of 0.01 eV and a dipole correction. Each gas is one molecule in a box, at the same cutoff. Structures were converged on r²SCAN+rVV10's own forces, to 0.03 eV/Å unless a doubt says otherwise, by our optimiser, in which a learned potential only chooses the next point. Each energy is then a single point with a search for lower electronic states, magnetic ones included. The values in HSE06-D3(BJ), rev-vdW-DF2, RPBE and ωB97M-V are such single points on r²SCAN+rVV10's structures, and not those methods' own minima or saddles. RPBE has no dispersion term, so can put a state that dispersion binds, as it does a large adsorbed molecule, far too high.", "search": "Paths were searched with the potential PET-MAD (PET-MAD-S 1.6, learned from r²SCAN without spin), with D3(BJ) added. From 4 choices of reacting atoms it relaxed 144 poses with the bonds half made, tried to climb from 17 of them to saddles, and drove the bonds from 10 other starts, and found 9 paths, repeats included. The choices were of these sorts: over two bonded atoms; over two atoms that aren't bonded. 3 of the lowest paths were then tried in DFT. The record gives one that runs downhill from the gas if there is one, and otherwise the lowest, preferring those without side reactions. Each saddle has a negative curvature in DFT, and was followed down on both sides. A lower path, or another reaction altogether, may exist. Any barrier between the gas and the path's start wasn't searched for in DFT. Beside those counts, a second search from 40 new starts, with another learned potential, offered DFT one further path. The path that is given came from it.", "zero_point_terms": "They are harmonic, from the vibrations of 11 atoms at and around the reacting bonds, with all the others held.", "warnings": "The optimiser's points go through the program's interface for dynamics, which can warn of a trajectory's energy whenever the search jumps to an unrelated structure. A real change of electronic state at a given structure shows against its single point, and is then listed as a doubt."}, "known_errors": ["This sort of step hasn't been checked against measurements. Where 17 saddles from the same search were set against experiments, mostly for small molecules on silicon and metals, r²SCAN+rVV10's energy from the gas was off by 0.38 eV on average (70% of their mean size), and too low in 16.", "In a random 44 steps with a whole barrier, a harder search from another seed moved that by a mean 0.04 eV (3%), and lowered no highest saddle by over 0.05 eV, but in two it found only a barrier 0.3 or 0.5 eV (5 or 48%) higher. Of eight with a partial or stray path, it lowered one by 1.05 eV (75% of those barriers' mean). Of 11 with no barrier, it gave a saddle in one. ", "Energies are electronic ones, extrapolated to no smearing, with no zero-point, thermal or entropy terms and no spin–orbit coupling. They hold for this slab and coverage, and the slab's size wasn't varied for this case.", "A surface that earlier steps prepared may not be in its lowest form. "], "doubts": ["In this step both of the molecule's halves form new bonds. A step in which one atom is taken and the rest escapes as a radical wasn't searched, and may be easier.", "Some of these results are doubtful; see the notes after them."], "reacting_bonds": {"mechanism_searched": "The molecule's Br goes to In. Its other Br is drawn towards P, but may end elsewhere.", "site_and_mechanism": "over two atoms that aren't bonded", "bonds_to_form": ["In49–Br63"], "bonds_to_break": ["Br63–Br64"], "pairs_that_the_search_drew_together": ["P60–Br64"]}, "outcome": "One saddle was found on the path. On its path the gas has already split at other atoms by the path's start, at -2.44 eV in r²SCAN+rVV10, and the way on to the named cation is uphill.", "values": [{"quantity": "barrier, for a later part of the step", "definition": "The energy of the saddle less that of the path's start.", "eV": {"r²SCAN+rVV10": 0.59, "HSE06-D3(BJ)": 0.69, "rev-vdW-DF2": 0.5, "RPBE": 0.68, "ωB97M-V": 0.6}, "agreement": "The slab's 4 methods with dispersion span 0.19 eV, or 32% of r²SCAN+rVV10's value.", "zero_point_term_to_add_eV": {"r²SCAN+rVV10": -0.01}}, {"quantity": "saddle's energy from the gas, for a later part of the step", "definition": "The energy of the saddle less that of the reactants apart. It's negative where the saddle lies below the gas's level.", "eV": {"r²SCAN+rVV10": -1.85, "HSE06-D3(BJ)": -1.85, "rev-vdW-DF2": -1.67, "RPBE": -0.85, "ωB97M-V": -1.78}, "agreement": "The slab's 4 methods with dispersion agree on the sign, and span 0.18 eV, or 10% of r²SCAN+rVV10's value. RPBE, without dispersion, has the same sign as r²SCAN+rVV10.", "zero_point_term_to_add_eV": {"r²SCAN+rVV10": 0.01}}, {"quantity": "reverse barrier, for a part of the step", "definition": "The energy of the saddle less that of the path's end.", "eV": {"r²SCAN+rVV10": 0.07, "HSE06-D3(BJ)": 0.0, "rev-vdW-DF2": 0.07, "RPBE": 0.15, "ωB97M-V": 0.08}, "agreement": "The slab's 4 methods with dispersion span 0.08 eV.", "zero_point_term_to_add_eV": {"r²SCAN+rVV10": 0.0}}, {"quantity": "adsorption energy", "definition": "The energy of the adsorbed complex less that of the reactants apart. It's negative where the gas binds, before any of its bonds parts. In that state it already has a chemical bond to the surface (Br61–Br63 at 2.60 Å). Only places near the reacting sites were searched.", "eV": {"HSE06-D3(BJ)": -1.02, "rev-vdW-DF2": -0.98, "RPBE": -0.21, "ωB97M-V": -0.66}, "zero_point_term_to_add_eV": {"r²SCAN+rVV10": 0.02}}, {"quantity": "reaction energy", "definition": "The energy of the path's end less that of the reactants apart. It's negative where the step releases energy. The product is the minimum in which this path ends, and may not be the lowest.", "eV": {"r²SCAN+rVV10": -1.92, "HSE06-D3(BJ)": -1.86, "rev-vdW-DF2": -1.74, "RPBE": -1.0, "ωB97M-V": -1.85}, "agreement": "The slab's 4 methods with dispersion agree on the sign, and span 0.18 eV, or 9% of r²SCAN+rVV10's value. RPBE, without dispersion, has the same sign as r²SCAN+rVV10.", "zero_point_term_to_add_eV": {"r²SCAN+rVV10": 0.01}}], "notes": ["No rate is given, since the barrier or the vibrations that were calculated don't support one."], "states": {"about": "All of these are r²SCAN+rVV10's, unless a key names another method. An atom's number is its place in the cell, and a bonded neighbour is any atom within about 1.3 times the sum of the covalent radii, which at a saddle can be a mere contact. Energies count from the surface before the step, with any arriving gas far away. An imaginary wavenumber is from DFT's curvature along a direction that the optimiser's model gave, so its size is a lower limit. A slab's gap and edges are those of the whole thin slab at its k-points, surface states and underside included, so they aren't the material's own. Those points omit Γ, so they can overstate even the slab's gap, and serve only to compare states. Where a molecule has no bound empty level, its LUMO is a state of its box. The dipole is the whole cell's, and is positive where its positive end is on top.", "in_order": [{"state": "the surface before the step", "is": "a minimum", "bonded_neighbours_Å": {"In49": "Br61 2.51, P59 2.51, P43 2.56, P55 2.66", "P60": "In54 2.51, In50 2.51, In37 2.57"}, "bader_charges_e": {"In49": 1.07, "P60": -0.78}, "gap_eV": {"r²SCAN+rVV10": 1.88, "HSE06-D3(BJ)": 2.28}, "band_edges_from_the_vacuum_eV": {"r²SCAN+rVV10": {"highest_filled": -6.01, "lowest_empty": -4.13}, "HSE06-D3(BJ)": {"highest_filled": -6.24, "lowest_empty": -3.97}}, "dipole_e_Å": -0.31}, {"state": "the arriving gas", "is": "a molecule of Br₂", "lengths_Å": {"Br63–Br64": 2.29}, "bonded_neighbours_Å": {"Br63": "Br64 2.29", "Br64": "Br63 2.29"}, "bader_charges_e": {"Br63": 0.0, "Br64": 0.0}, "homo_lumo_gap_eV": {"r²SCAN+rVV10": 2.65, "HSE06-D3(BJ)": 3.71}}, {"state": "the adsorbed complex", "is": "a minimum off the path, the lowest that was found with the gas whole, which may lie at another site", "lengths_Å": {"Br63–Br64": 2.52, "Br64–In53": 2.78, "Br63–Br61": 2.6}, "bonded_neighbours_Å": {"In53": "P59 2.53, P57 2.54, P47 2.56, Br64 2.78", "Br61": "Br63 2.60, In49 2.70", "Br63": "Br64 2.52, Br61 2.60", "Br64": "Br63 2.52, In53 2.78"}, "bader_charges_e": {"In53": 0.99, "Br61": -0.34, "Br63": 0.0, "Br64": -0.28, "sum over the atoms from the gas": -0.29}, "gap_eV": {"r²SCAN+rVV10": 1.43, "HSE06-D3(BJ)": 1.99}, "dipole_e_Å": -0.18, "other_bonds_since_the_reactants": "In53–Br64 and Br61–Br63 formed"}, {"state": "the path's start", "is": "a minimum", "energy_eV": -2.44, "lengths_Å": {"In49–Br63": 5.97, "Br63–Br64": 3.54, "P60–Br64": 5.09}, "bonded_neighbours_Å": {"In49": "Br61 2.48, P43 2.53, P55 2.59, P59 2.59", "P60": "In54 2.48, In37 2.51, In50 2.55", "Br63": "In50 2.55", "Br64": "P59 2.22"}, "bader_charges_e": {"In49": 1.12, "P60": -0.78, "Br63": -0.57, "Br64": -0.32, "sum over the atoms from the gas": -0.9}, "gap_eV": {"r²SCAN+rVV10": 1.84, "HSE06-D3(BJ)": 2.25}, "dipole_e_Å": -0.62, "other_bonds_since_the_reactants": "In50–Br63 and P59–Br64 formed"}, {"state": "the saddle", "is": "a saddle", "energy_eV": -1.85, "lengths_Å": {"In49–Br63": 2.99, "Br63–Br64": 3.44, "P60–Br64": 4.73}, "angles_deg": {"Br64–Br63–In49": 74}, "imaginary_wavenumber_per_cm": 43, "bonded_neighbours_Å": {"In49": "Br61 2.47, Br63 2.99, P55 2.55, P59 2.55", "P60": "In54 2.49, In50 2.54, In37 2.55", "Br63": "In50 2.71, In49 2.99", "Br64": "P59 2.25"}, "bader_charges_e": {"In49": 1.19, "P60": -0.81, "Br63": -0.6, "Br64": -0.34, "sum over the atoms from the gas": -0.94}, "gap_eV": {"r²SCAN+rVV10": 1.75, "HSE06-D3(BJ)": 2.19}, "dipole_e_Å": -0.35, "other_bonds_since_the_reactants": "In50–Br63 and P59–Br64 formed, and P43–In49 parted"}, {"state": "the path's end", "is": "a minimum", "energy_eV": -1.92, "lengths_Å": {"In49–Br63": 2.68, "Br63–Br64": 3.54, "P60–Br64": 4.59}, "bonded_neighbours_Å": {"In49": "Br61 2.47, Br63 2.68, P59 2.58, P55 2.58", "P60": "In54 2.49, In50 2.53, In37 2.56", "Br63": "In49 2.68, In50 2.79", "Br64": "P59 2.26"}, "bader_charges_e": {"In49": 1.23, "P60": -0.81, "Br63": -0.55, "Br64": -0.36, "sum over the atoms from the gas": -0.91}, "gap_eV": {"r²SCAN+rVV10": 1.76, "HSE06-D3(BJ)": 2.17}, "dipole_e_Å": -0.28, "other_bonds_since_the_reactants": "In50–Br63 and P59–Br64 formed, and P43–In49 parted"}]}, "structures": {"about": "Positions in Å of the reacting groups and the atoms that hold them, with the vacuum along +z. The minima and saddles are r²SCAN+rVV10's. The slab is periodic in its plane, so two bonded atoms may be printed a cell apart.", "the path's start": "In37 2.12 -3.03 12.55; P43 4.16 -1.49 12.46; In49 4.16 -0.13 14.59; In50 4.16 6.25 14.72; In54 0.04 6.33 14.20; P55 6.26 1.37 14.37; P59 2.06 1.37 14.37; P60 2.04 7.66 14.82; Br61 4.16 -1.23 16.81; Br63 4.16 5.29 17.08; Br64 1.90 2.74 16.11", "the saddle": "In37 2.29 -2.94 12.68; P43 4.16 -1.17 12.83; In49 4.16 1.08 15.30; In50 4.16 5.99 14.47; In54 0.06 6.27 14.19; P55 6.51 1.63 14.46; P59 1.81 1.63 14.46; P60 2.13 7.48 14.84; Br61 4.16 -0.28 17.37; Br63 4.16 3.93 16.22; Br64 0.85 3.05 15.91", "the path's end": "In37 2.28 -2.93 12.64; P43 4.16 -1.21 12.80; In49 4.16 1.66 15.72; In50 4.16 6.09 14.42; In54 0.06 6.25 14.17; P55 6.46 1.72 14.56; P59 1.86 1.72 14.55; P60 2.10 7.50 14.82; Br61 4.16 0.29 17.78; Br63 4.16 4.23 16.49; Br64 0.82 3.22 15.88"}, "notes_on_the_results": {"doubts": ["At the path's start Br63–Br64 parted already. No saddle was located for that, and one may lie higher.", "Another proposed path, which might be lower, came to nothing in DFT. A fragment took another site first."]}, "run_times": ["search for the lowest product with the learned potential PET-MAD and D3(BJ), 2 runs (62 to 64 atoms): 99 to 123 s each on 16 vCPUs (Intel Xeon).", "r²SCAN+rVV10 relaxation, with the learned potential PET-MAD choosing the steps, 7 runs (60 to 64 atoms): 28 to 326 s each on 16 vCPUs (AMD EPYC, Intel Xeon).", "r²SCAN+rVV10 single point, with a search for lower electronic states, 10 runs (60 to 64 atoms): 65 to 267 s each on 16 vCPUs (AMD EPYC, Intel Xeon).", "r²SCAN+rVV10 relaxation of a molecule in the DFT code, with the learned potential PET-MAD choosing the steps (2 atoms): 9 s on 8 vCPUs (AMD EPYC).", "r²SCAN+rVV10 single point of a molecule in the DFT code, with a search for lower electronic states (2 atoms): 12 s on 8 vCPUs (AMD EPYC).", "relaxations with the learned potential PET-MAD and D3(BJ) (62 atoms): 70 s on 8 vCPUs (AMD EPYC).", "search for the step's paths with the learned potential PET-MAD and D3(BJ) (64 atoms): 1,454 s on 16 vCPUs (AMD EPYC).", "starts for a second search with the learned potential PET-MAD and D3(BJ) (64 atoms): 141 s on 8 vCPUs (Intel Xeon).", "searches for saddles and their ends with a learned potential, and not DFT (64 atoms): 83 s on one shared H100.", "single points on a second search's paths with the learned potential PET-MAD and D3(BJ) (64 atoms): 57 s on 4 vCPUs (Intel Xeon).", "r²SCAN+rVV10 search for saddles and their ends in the DFT code, with the learned potential PET-MAD choosing the steps, 3 runs (64 atoms): 690 to 1,116 s each on 16 vCPUs (Intel Xeon).", "rev-vdW-DF2 single point of a molecule in the DFT code, with a search for lower electronic states (2 atoms): 9 s on 8 vCPUs (AMD EPYC).", "RPBE single point of a molecule in the DFT code, with a search for lower electronic states (2 atoms): 5 s on 8 vCPUs (AMD EPYC).", "HSE06-D3(BJ) single point of a molecule in the DFT code, with a search for lower electronic states (2 atoms): 8 s on 8 vCPUs (AMD EPYC).", "ωB97M-V single point of a molecule in the DFT code, with a search for lower electronic states (2 atoms): 19 s on 8 vCPUs (AMD EPYC).", "rev-vdW-DF2 single point, with a search for lower electronic states, 2 runs (62 to 64 atoms): 98 to 124 s each on 16 vCPUs (AMD EPYC 9755, Intel Xeon).", "RPBE single point, with a search for lower electronic states, 2 runs (62 to 64 atoms): 96 to 122 s each on 16 vCPUs (Intel Xeon).", "HSE06-D3(BJ) single point, with a search for lower electronic states, 2 runs (62 to 64 atoms): 17 to 19 s each on one H100.", "ωB97M-V single point, with a search for lower electronic states, 2 runs (62 to 64 atoms): 49 to 53 s each on one H100.", "rev-vdW-DF2 single points on 3 structures in the DFT code, with a search for lower electronic states (64 atoms): 298 s on 16 vCPUs (Intel Xeon).", "RPBE single points on 3 structures in the DFT code, with a search for lower electronic states (64 atoms): 183 s on 16 vCPUs (AMD EPYC).", "HSE06-D3(BJ) single points on 3 structures in the DFT code, with a search for lower electronic states (64 atoms): 72 s on one H100.", "ωB97M-V single points on 3 structures in the DFT code, with a search for lower electronic states (64 atoms): 152 s on one H100.", "r²SCAN+rVV10 force constants by finite differences in the DFT code, 5 runs (62 to 64 atoms): 462 to 1,365 s each on 16 vCPUs (AMD EPYC, Intel Xeon, Intel Xeon 6975P-C).", "r²SCAN+rVV10 force constants by finite differences in the DFT code (2 atoms): 21 s on 8 vCPUs (AMD EPYC)."]}